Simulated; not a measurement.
{"formula": "K2NaGaP2", "space_group": "Ibam", "property": "relaxed structure and formation energy", "method": {"name": "r²SCAN+rVV10", "program": "dft", "known_error": "On compounds with a large volume per atom in our tests, it missed measured formation enthalpies by 0.06 eV per atom and volumes by 1.7% on average. Its competing phases and elements may have used any of our builds. Put on one zero, their energies agreed within 0.13 meV per atom in nine of ten, but about one magnetic run in fifty ended in another state."}, "notes": ["A learned potential took the relaxation's first steps, and DFT finished it. No distortion of lower symmetry was looked for, except any that an order of spins or orbitals brings, so the crystal may be unstable against one.", "The hull is built from a list of measured and predicted phases of these elements, in the same method. Most of those were relaxed by a learned potential and then loosely by DFT, which in a few left the potential's cell as it was.", "Our list of phases has no other structure of this formula, so none was compared.", "The gap in r²SCAN+rVV10 is typically 20 to 30% too narrow, by our tests."], "values": {"formation_energy_eV_per_atom": -0.604, "energy_above_hull_meV_per_atom": 0, "cohesive_energy_eV_per_atom": 2.79, "band_gap_eV": 1.82, "gap_is_direct": false, "least_direct_gap_eV": 1.92, "density_g_per_cm3": 2.59, "volume_Å3_per_atom": 24.9, "magnetic_order": "none", "dimensions_of_bonding": 3, "is_polar": false, "nearest_neighbours_Å": {"Ga–P": 2.45, "Na–P": 2.85, "K–P": 3.23}, "neighbours": {"K": "5 P at 3.23 to 3.73 Å, 2 Na at 3.36 Å and 2 Ga at 3.42 Å [1 more P at 3.86 Å]", "Na": "4 P at 2.85 Å [NaP₄ tetrahedron, angles 93 to 124°]", "Ga": "4 P at 2.45 Å [GaP₄ tetrahedron, angles 99 to 115°]", "P": "2 Ga at 2.45 Å (81° apart), 2 Na at 2.85 Å and 5 K at 3.23 to 3.73 Å"}, "shortest_distances_of_other_pairs_Å": {"Na–Na": 3.17, "Ga–Ga": 3.17, "Na–Ga": 3.27, "K–K": 3.86}, "lowest_mixture_of_other_formulas": [{"formula": "K3GaP2", "space_group": "P2_1/c", "share_of_atoms": 0.625, "formation_energy_eV_per_atom": -0.555, "structure_is_by_analogy": true}, {"formula": "KNa8Ga3P6", "space_group": "Pnma", "share_of_atoms": 0.375, "formation_energy_eV_per_atom": -0.551, "structure_is_by_analogy": true}], "energy_above_that_mixture_meV_per_atom": -50}, "measured": ["Measured at an unlisted temperature: a = 6.613 Å, b = 14.490 Å and c = 6.401 Å (Somer et al., Zeitschrift für Kristallographie 192, 267, 1990; COD 8104512). The relaxed volume is 2.6% smaller. In the measured cell, the relaxed fractional coordinates put every atom within 0.02 Å of its measured place.", "Measured: density 2.521 g/cm³ (orthorhombic, X-ray density).", "Measured: volume 25.56 Å³/atom (diffraction)."], "structure": {"cell": {"a": 6.54, "b": 14.387, "c": 6.35}, "sites": [["K", "8j", 0.2407, 0.1741, 0], ["Na", "4a", 0, 0, 0.25], ["Ga", "4b", 0.5, 0, 0.25], ["P", "8j", 0.2, 0.4075, 0]], "relaxed_in": "r²SCAN+rVV10", "before_relaxation": {"source": "a measured one from the Crystallography Open Database", "space_group": "Ibam", "cell": {"a": 6.613, "b": 14.49, "c": 6.401}, "sites": [["K", "8j", 0.2421, 0.1752, 0], ["Na", "4a", 0, 0, 0.25], ["Ga", "4b", 0.5, 0, 0.25], ["P", "8j", 0.1985, 0.408, 0]]}}, "notes_on_the_results": {"notes": ["Through its 4 P, Na shares edges with 2 Na and 2 Ga, and corners with 4 Ga. Through its 4 P, Ga shares edges with 2 Na and 2 Ga, and corners with 4 Na. That count leaves out K.", "The formation energy is relative to bcc K, bcc Na, α-Ga and black P (measured enthalpies usually start from red P or else from white P, which lies higher).", "The relaxed crystal is itself among the listed phases, one from the Materials Project, and the Materials Project or the COD lists a sample in its space group.", "No moments survive from a start with parallel spins.", "The band gap is indirect, from Γ to a point near k = (0, 1, 0.32). The least direct gap lies at a point near k = (0, 1, 0.25). Here k is in the reciprocal axes of the conventional cell."]}, "run_times": {"relaxation_and_ground_state": ["r²SCAN+rVV10 single point, 2 runs (12 atoms): 11 s (128 k-points) and 13 s (32 k-points, spin-polarised) on 4 vCPUs (AMD EPYC).", "r²SCAN+rVV10 relaxation (12 atoms, 32 k-points, 5 steps): 12 s on 4 vCPUs (AMD EPYC).", "r²SCAN+rVV10 single point with band energies, 2 runs (12 atoms, 32 k-points): 6 s (bands at 40 k-points) and 7 s (bands at 61 k-points) on 16 vCPUs (AMD EPYC).", "r²SCAN+rVV10 single point with band energies (12 atoms, 32 k-points, bands at 20 k-points): 10 s on 4 vCPUs (AMD EPYC).", "Together these used 6.5 vCPU-minutes."]}}